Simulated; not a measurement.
{"formula": "La4PtTe2S", "space_group": "P2/m", "property": "optical response and colour of a metal", "method": {"name": "r²SCAN+rVV10", "program": "dft", "known_error": "In our tests on 21 metals, its reflectance near 633 nm missed the measured one by 4 percentage points in the median, but by 19 to 28 in copper, TiN and AuAl₂, and in an earlier test by 38 in VN."}, "notes": ["The spectrum is that of independent particles, without local fields or spin–orbit coupling. The free electrons' damping isn't calculated, but taken as 0.1 eV. The transitions between bands are smeared by 0.1 eV, and their lifetimes, which would smooth peaks and dips, are left out.", "A reflectance is a flat surface's at normal incidence, and the colour is that of its mirror reflection in daylight. They and ε are means over polarisations. The film is free-standing and has that mean ε, and the sunlight is AM1.5G. The sphere is far smaller than the wavelength, and a value for a range is a mean over photon energy. The dip is the lowest clear local minimum from 390 to 750 nm, and its place is only rough.", "r²SCAN+rVV10 misplaces the f levels of La, so the transitions from or to them are unreliable.", "The lowest plasmon is taken as the first energy at which ε₁ rises through zero with an ε₂ under 2, or under 5 if that zero is sharp. The strongest peak of energy loss can lie far higher. Over 8 eV ε₁ often grazes zero, so the plasmon can be many eV wide, and another zero could have counted. Its energy hasn't been tested against measurement."], "values": {"unscreened_plasma_energy_of_free_electrons_eV": 2.35, "least_unscreened_plasma_energy_over_polarisations_eV": 1.7, "polarisation_of_plasmon_and_onset": "in the direction in which the crystal conducts best", "lowest_plasmon_eV": 11.17, "interband_onset_eV": null, "reflectance_percent": {"450 nm": 27, "550 nm": 18, "633 nm": 24, "650 nm": 26}, "permittivity_at_633_nm": {"ε1": 1.8, "ε2": 4.5}, "dip_in_reflectance": {"wavelength_nm": 570, "reflectance_percent": 17}, "interband_ε2": {"0.5 eV": 40, "0.75 eV": 23, "1 eV": 13, "1.25 eV": 8.5, "1.5 eV": 8.1, "2 eV": 4.1, "3 eV": 7.0, "5 eV": 7.9}, "colour_CIELAB": {"L*": 51, "a*": 9, "b*": -13, "C*": 16}, "sunlight_absorbed_by_an_opaque_piece_percent": 62, "daylight_through_a_10_nm_film_percent": 69, "width_of_hyperbolic_range_eV": 0.0, "absorption_of_a_small_sphere_in_water_um2_per_um3": {"400 to 700 nm": 11, "700 to 1350 nm": 14}, "mean_interband_ε2_from_800_to_2500_nm": 16}, "structure": {"cell": {"a": 7.65, "b": 4.271, "c": 7.863, "beta": 109.51}, "sites": [["La", "2m", 0.266, 0, 0.775], ["La", "2n", 0.2277, 0.5, 0.213], ["Pt", "1a", 0, 0, 0], ["Te", "1f", 0, 0.5, 0.5], ["Te", "1g", 0.5, 0, 0.5], ["S", "1e", 0.5, 0.5, 0]], "relaxed_in": "r²SCAN+rVV10", "starting_structure": "a calculated one from the Alexandria database"}, "ground_state": {"method": "r²SCAN+rVV10", "program": "dft", "energy_above_hull_meV_per_atom": 29, "magnetic_order": "none"}, "notes_on_the_results": {"notes": ["The free electrons' plasma energy is 2.35 eV (2.7 at 51° from c, 2.6 along b and 1.7 at 32° from a). The plasmon is given for light polarised in the direction in which the crystal conducts best. That polarisation's ε₁ first rises through zero at 1.31 eV, but with an ε₂ of 6.1 that is too damped to count as a plasmon. The lowest zero that is sharp, or has little loss, is the plasmon at 11.17 eV.", "Up to 8 eV, the mean ε₂ of the transitions between bands has local peaks of 9.4 at 4.3 eV and 9.5 at 5.8 eV. For light polarised in the direction in which the crystal conducts best, the ε₂ of the transitions between bands is already over 1 at 0.3 eV, the lowest energy that is looked at, so no onset is given. A clear window, in which it stays under 1 just above the plasmon, is looked for only where the plasmon lies under 5 eV.", "At 633 nm, by axis, ε is 0.93 + 4.3i nearly perpendicular to the ab plane, 1.5 + 5.6i at 8° from a and 2.9 + 3.7i along b. Depending on the polarisation, the reflectance runs from 19 to 29%, a contrast of 10 points.", "Between 0.5 and 5 eV, a small sphere of it in water absorbs with its most prominent peak at 1.88 eV, where its cross-section for each volume is 20 μm² per μm³ and ε is 0.29 + 5.0i for the polarisation that absorbs most. By 5 eV that cross-section has risen further, to 45. The sphere's plasmon needs ε₁ near −3.5 and a small ε₂.", "From 0.37 eV to 1.61 eV, ε₁ is negative for one polarisation and positive for another, and that is the widest of several such stretches. But to count as hyperbolic it has to be larger in size than ε₂ in both, and no such range is 0.05 eV wide. Within that stretch it comes nearest at 1.28 eV, where ε is −6.8 + 7.8i along b and 5.4 + 12i at 21° from a."]}, "run_times": {"this_property": ["r²SCAN+rVV10 single point with independent-particle optics (8 atoms, 250 k-points, 170 bands, k·p interpolation between the k-points): 47 s on 16 vCPUs (AMD EPYC)."]}}